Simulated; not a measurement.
{"reaction": "AlH3(NMe3) + HF → AlH2F(NMe3) + H2", "what": "Exchange of H in trihydrido(trimethylamine)aluminium with HF, in the gas", "ligands": {"NMe3": "trimethylamine"}, "about": "Each species is calculated as one uncharged molecule in vacuum, in its lowest form found, whatever its form in a real solid, liquid or vapour. Molecules are chosen to fill series, and some have never been made.", "series": ["Exchange of H in AlH3(NMe3) with a co-reactant, in the gas"], "method": {"program": "The DFT code, in Gaussian basis sets, with all electrons and scalar relativity (X2C).", "structures": "Shapes, conformers and spins were searched with the learned potential OrbMol-v2. The lowest few of each spin were then relaxed in PBE0-D3(BJ), which also gave the harmonic vibrations. That used x2c-TZVPPall on C and H, and the energies' basis on other atoms.", "energies": "Single points on those structures, each with a search for lower electronic states, in x2c-TZVPPall (quadruple zeta from K on) with added diffuse functions, and with no counterpoise correction. Open shells are unrestricted, and so is a singlet where that lowers it. Each species has the spin that is lowest in ωB97M-V, which is the main method. ωB97M(2) is a double hybrid.", "CCSD(T)": "On restricted Hartree–Fock orbitals, in x2c-TZVPPall, plus MP2's change on going to x2c-QZVPPall with added diffuse functions. Hf to Hg instead have cc-pwCVTZ-PP and cc-pwCVQZ-PP, with core potentials. The valence is correlated, with any shells just under it, and the rest is frozen. It isn't extrapolated to a complete basis.", "thermal_terms": "An ideal gas at 1 bar, of rigid rotors with PBE0-D3(BJ)'s unscaled harmonic vibrations. The entropy of modes under about 100 cm⁻¹ is damped by Grimme's formula. Only one conformer counts, so entropies and free energies of floppy molecules are rough. All the methods share these terms, and the spin–orbit shift.", "charges_and_bond_orders": "Intrinsic charges and spin populations come from the DFT code's own form of intrinsic atomic orbitals, and bond orders are Wiberg–Mayer indices in similar orbitals.", "spin_orbit_coupling": "Only degenerate radicals' first-order lowering is counted, from their PBE0 orbitals, or for a free atom from the DFT code's built-in PBE atom."}, "check_against_measurements": "On 30 measured exchange enthalpies (nearly all the mean, per ligand, of replacing all of a centre's halides, methyls or hydrides with HF or water), ωB97M-V is off by a mean of 5 kJ/mol (11%), and passes the marks that were set beforehand. Its changes between like molecules are 19% off, and 58 of the 58 clear ones have the right sign. The other methods' mean errors are PBE0-D3(BJ) 15% on 32, r²SCAN-D4 10% on 32, ωB97M(2) 9.7%, CCSD(T) 7.6%. Cases that the two ωB97M functionals were probably fitted to don't count for those.", "check_of_the_search": "Of 139 random reactions that were searched again, with 2.5 times the effort and other random starts, 0 of 263 species and 2 of 32 saddles came out over 4 kJ/mol lower. The largest fall in a barrier was 41 kJ/mol (13%). The reaction enthalpies moved by a mean of 0.1 kJ/mol (0.04%). That leaves out 1 whose repeat hadn't ended.", "products_less_reactants": {"enthalpy_at_298_K_kJ_per_mol": {"ωB97M-V": -181.9, "PBE0-D3(BJ)": -172.6, "r²SCAN-D4": -189.7, "ωB97M(2)": -181.1, "CCSD(T)": -184.9}, "agreement": "The 5 values agree on its sign. They span 17 kJ/mol, or 9% of ωB97M-V's.", "its_parts_kJ_per_mol": {"ωB97M-V electronic energy": -175.5, "spin–orbit shift": 0.0, "PBE0-D3(BJ) zero-point energy": -8.3, "heating to 298 K": 2.0}, "PBE0-D3(BJ)_entropy_at_298_K_J_per_mol_K": -15, "ωB97M-V_Gibbs_energy_at_1_bar_kJ_per_mol": {"298 K": -177, "500 K": -174, "700 K": -171}, "D3(BJ)_dispersion's_part_of_PBE0's_value_kJ_per_mol": -0.7}, "barrier": {"path": "One step, in the reactant's spin, in which one molecule of the co-reactant binds to the centre, and passes a hydrogen to the leaving ligand's donor atom. No other mechanism was searched, and one may be faster. Any complex of the two reactants isn't calculated here. Where a Lewis acid meets a base such as NH3 or H2O, the barrier from their complex can be higher by 100 kJ/mol or more.", "search": "It's the lowest found in 24 tries with the learned potential OrbMol-v2, refined in PBE0-D3(BJ). Only the potential's own saddle, which lies close by, was followed downhill to both sides.", "check_against_measurements": "This kind of step is unchecked, as the check had no such case. A check on 9 measured activation energies (of β-hydride elimination from alkyls of B, Al and Ga, and of the decay of SiH4, Si2H6 and GeH4) missed its marks, as only 5 gave a saddle in PBE0. With ωB97M-V added for such saddles, 9 of the same cases give one, and ωB97M-V is off by a mean of 10 kJ/mol (6.3%), and most on Si2H6, whose saddle lies under its products. Its changes between like molecules are 83% off, and too few are clear for a verdict.", "notes": ["The saddle lies below the separate reactants, which first bind to each other."], "from_the_separate_reactants_to_the_saddle_without_tunnelling": {"enthalpy_at_298_K_kJ_per_mol": {"ωB97M-V": -4.8, "PBE0-D3(BJ)": -9.6, "r²SCAN-D4": -20.2, "ωB97M(2)": 0.2, "CCSD(T)": 3.2}, "agreement": "The 5 values leave its sign open, as at least one is within 4 kJ/mol of zero. They span 23 kJ/mol, or 492% of ωB97M-V's.", "its_parts_kJ_per_mol": {"ωB97M-V electronic energy": -1.6, "spin–orbit shift": 0.0, "PBE0-D3(BJ) zero-point energy": 2.4, "heating to 298 K": -5.5}, "PBE0-D3(BJ)_entropy_at_298_K_J_per_mol_K": -135, "ωB97M-V_Gibbs_energy_at_1_bar_kJ_per_mol": {"298 K": 36, "500 K": 64, "700 K": 93}, "D3(BJ)_dispersion's_part_of_PBE0's_value_kJ_per_mol": -4.0}, "saddle_in_PBE0-D3(BJ)": {"imaginary_wavenumber_cm⁻¹": 571, "breaking": [{"bond": "F–H", "length_Å": 1.099, "order": 0.41}, {"bond": "Al–H", "length_Å": 1.768, "order": 0.46}], "forming": [{"bond": "H–H", "length_Å": 1.091, "order": 0.33}, {"bond": "Al–F", "length_Å": 2.02, "order": 0.26}], "moving_hydrogen's_intrinsic_charge_e": 0.35, "centre's_intrinsic_charge_e": 0.74, "atoms_Å": "Al 0.000 0.000 0.000; H -0.055 1.086 -1.162; H 1.567 -0.761 0.303; H -1.234 -0.544 0.844; C -0.513 2.337 1.597; N 0.591 1.381 1.470; C 0.812 0.699 2.746; C 1.809 2.077 1.049; H -0.681 2.820 0.635; H -0.281 3.097 2.351; H -1.417 1.803 1.887; H 1.070 1.418 3.531; H -0.094 0.164 3.027; H 1.623 -0.020 2.635; H 1.634 2.553 0.085; H 2.096 2.836 1.786; H 2.618 1.355 0.943; F 0.307 -1.634 -1.148; H 1.139 -1.402 -0.470"}}, "rates": {"method": "Transition-state theory for this one path, with no tunnelling or recrossing, for a free precursor molecule in 100 Pa of the co-reactant. It's capped where the step or its reverse would outrun the collisions of hard spheres 5 Å across. Where the two bind by over about 90 kJ/mol, most of the precursor can be held as their complex, and reacts more slowly than this. It's the forward rate alone, in the high-pressure limit, so a small molecule at a reactor's pressure can be far slower, and a surface far faster. The rates aren't checked against measurements, and an error of 10 kJ/mol changes one 8-fold at 300 °C. The methods share their entropies, whose error can be tenfold too, and isn't in the spread.", "200 °C": {"log10_of_the_rate_per_s": {"ωB97M-V": 3.3, "PBE0-D3(BJ)": 3.9, "r²SCAN-D4": 5.1, "ωB97M(2)": 2.8, "CCSD(T)": 2.5}, "spread_across_methods_in_powers_of_ten": 2.6, "in_ωB97M-V": {"set_by": "the saddle", "ΔH_kJ_per_mol": -6, "log10_of_the_prefactor_of_exp(−ΔH/RT)_per_s": 2.7}}, "300 °C": {"log10_of_the_rate_per_s": {"ωB97M-V": 3.3, "PBE0-D3(BJ)": 3.7, "r²SCAN-D4": 4.7, "ωB97M(2)": 2.8, "CCSD(T)": 2.6}, "spread_across_methods_in_powers_of_ten": 2.1, "in_ωB97M-V": {"set_by": "the saddle", "ΔH_kJ_per_mol": -7, "log10_of_the_prefactor_of_exp(−ΔH/RT)_per_s": 2.7}}, "400 °C": {"log10_of_the_rate_per_s": {"ωB97M-V": 3.2, "PBE0-D3(BJ)": 3.6, "r²SCAN-D4": 4.4, "ωB97M(2)": 2.9, "CCSD(T)": 2.6}, "spread_across_methods_in_powers_of_ten": 1.8, "in_ωB97M-V": {"set_by": "the saddle", "ΔH_kJ_per_mol": -7, "log10_of_the_prefactor_of_exp(−ΔH/RT)_per_s": 2.7}}}, "species": [{"species": "AlH3(NMe3)", "name": "trihydrido(trimethylamine)aluminium", "formula": "C3H12AlN", "spin": "singlet", "starts_relaxed": {"by the learned potential": 32, "by DFT, until clearly higher": 1}, "in_PBE0-D3(BJ)": {"bonds_to_the_centre": [{"ligand": "H", "count": 3, "distances_Å": {"Al–H": 1.604}, "bond_order": 0.91, "relaxed_force_constant_N_per_m": 191, "ligand's_intrinsic_charge_e": -0.26}, {"ligand": "NMe3", "count": 1, "distances_Å": {"Al–N": 2.051}, "bond_order": 0.41, "relaxed_force_constant_N_per_m": 120, "ligand's_intrinsic_charge_e": 0.27}], "angles_degrees": {"H–Al–H": [117], "H–Al–N": [100]}, "centre's_charge_e": {"intrinsic": 0.51, "Bader": 2.27}, "dipole_moment_D": 5.13, "highest_filled_level_eV": -7.35, "orbital_gap_eV": 6.91, "zero_point_energy_kJ_per_mol": 377.9, "entropy_at_298_K_J_per_mol_K": 344, "strongest_harmonic_infrared_bands_[cm⁻¹,km/mol]": [[761, 884], [1500, 46], [1825, 623], [1844, 48], [3034, 98]], "atoms_Å": "Al 0.000 0.000 0.000; H -0.174 0.945 -1.284; H 1.366 -0.833 0.115; H -1.328 -0.677 0.594; C -0.821 2.321 1.496; N 0.338 1.425 1.436; C 0.528 0.757 2.728; C 1.543 2.181 1.077; H -0.963 2.790 0.523; H -0.671 3.095 2.257; H -1.710 1.741 1.739; H 0.712 1.493 3.518; H -0.365 0.181 2.967; H 1.376 0.077 2.659; H 1.395 2.650 0.105; H 1.751 2.952 1.827; H 2.389 1.498 1.013"}}, {"species": "HF", "name": "hydrogen fluoride", "formula": "HF", "smiles": "F", "spin": "singlet"}, {"species": "AlH2F(NMe3)", "name": "fluorodihydrido(trimethylamine)aluminium", "formula": "C3H11AlFN", "spin": "singlet", "starts_relaxed": {"by the learned potential": 40, "by DFT, until clearly higher": 1}, "in_PBE0-D3(BJ)": {"bonds_to_the_centre": [{"ligand": "H", "count": 2, "distances_Å": {"Al–H": 1.596}, "bond_order": 0.87, "relaxed_force_constant_N_per_m": 198, "ligand's_intrinsic_charge_e": -0.28}, {"ligand": "F", "count": 1, "distances_Å": {"Al–F": 1.683}, "bond_order": 0.58, "relaxed_force_constant_N_per_m": 370, "ligand's_intrinsic_charge_e": -0.64}, {"ligand": "NMe3", "count": 1, "distances_Å": {"Al–N": 2.035}, "bond_order": 0.39, "relaxed_force_constant_N_per_m": 126, "ligand's_intrinsic_charge_e": 0.26}], "angles_degrees": {"F–Al–H": [115], "F–Al–N": [98], "H–Al–H": [120], "H–Al–N": [101]}, "centre's_charge_e": {"intrinsic": 0.94, "Bader": 2.38}, "dipole_moment_D": 5.52, "highest_filled_level_eV": -7.45, "orbital_gap_eV": 7.01, "zero_point_energy_kJ_per_mol": 368.0, "entropy_at_298_K_J_per_mol_K": 372, "strongest_harmonic_infrared_bands_[cm⁻¹,km/mol]": [[707, 262], [738, 198], [789, 235], [1858, 315], [1872, 111]], "atoms_Å": "Al 0.000 0.000 0.000; H -0.335 0.934 -1.250; H 1.348 -0.853 0.027; F -1.329 -0.743 0.717; C -0.814 2.238 1.593; N 0.372 1.385 1.444; C 0.651 0.685 2.704; C 1.530 2.188 1.040; H -1.019 2.734 0.646; H -0.649 2.989 2.372; H -1.668 1.616 1.857; H 0.847 1.404 3.506; H -0.207 0.067 2.966; H 1.521 0.041 2.572; H 1.314 2.679 0.092; H 1.758 2.944 1.798; H 2.393 1.535 0.911"}}, {"species": "H2", "name": "hydrogen", "formula": "H2", "smiles": "[H][H]", "spin": "singlet"}], "run_times": ["search over shapes, conformers and spins, with the learned potential OrbMol-v2, 4 runs (2 to 17 atoms): 10 to 139 s each on 4 vCPUs (AMD EPYC).", "PBE0-D3(BJ) relaxations and vibrations, in the DFT code, 2 runs (17 atoms): 55 s each on 8 vCPUs (AMD EPYC).", "single points in four functionals, with PBE0's charges and bond orders, in the DFT code, 3 runs (17 to 19 atoms): 51 to 67 s each on 8 vCPUs (AMD EPYC).", "PBE0-D3(BJ) relaxations and vibrations, in the DFT code, 2 runs (2 atoms): 3 to 4 s each on 4 vCPUs (AMD EPYC).", "single points in four functionals, with PBE0's charges and bond orders, in the DFT code, 2 runs (2 atoms): 9 to 10 s each on 4 vCPUs (AMD EPYC).", "CCSD(T) in a triple-zeta basis, and MP2 in a quadruple-zeta one, in the DFT code, 3 runs (17 to 19 atoms): 55 to 182 s each on 16 vCPUs (AMD EPYC).", "CCSD(T) in a triple-zeta basis, and MP2 in a quadruple-zeta one, in the DFT code, 2 runs (2 atoms): 3 s each on 4 vCPUs (AMD EPYC).", "search for the saddle point, with the learned potential OrbMol-v2 (19 atoms): 389 s on 4 vCPUs (AMD EPYC).", "PBE0-D3(BJ) saddle search and vibrations, in the DFT code (19 atoms): 63 s on 8 vCPUs (AMD EPYC)."]}